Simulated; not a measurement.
{"formula": "Rb2PdCrS4", "space_group": "Fddd", "property": "spin–orbit splittings at the band edges", "method": {"name": "r²SCAN with spin–orbit coupling", "program": "dft", "known_error": "In our tests on 11 semiconductors with no atom heavier than tellurium, r²SCAN's split-off energies were typically 5% under the measured ones (in Carrier and Wei, arXiv:cond-mat/0403409), while its gaps are usually too narrow, and its spin splittings have had only one test against measurement (Sakano et al., arXiv:1205.3005)."}, "notes": ["The bands, and so the gap, were made self-consistent with spin–orbit coupling, with no atom moved.", "The crystal has an inversion, which with time reversal keeps every level twofold, so no band's spins are split.", "Coordinates of k are in the reciprocal axes of the conventional cell."], "caution": "The crystal's structure or ground state is in some doubt; see the notes after the results.", "structure": {"origin_choice": 2, "cell": {"a": 5.445, "b": 13.255, "c": 22.777}, "sites": [["Rb", "16g", 0.125, 0.125, 0.4443], ["Pd", "8a", 0.125, 0.125, 0.125], ["Cr", "8b", 0.125, 0.125, 0.625], ["S", "32h", 0.0891, 0.2796, 0.9301]], "relaxed_in": "r²SCAN+rVV10", "starting_structure": "a calculated one from the Alexandria database"}, "values": {"r²SCAN_gap_without_the_coupling_eV": 0.4, "r²SCAN_gap_with_the_coupling_eV": 0.4, "valence_top_at": "near k = (0.51, 0.01, 0)", "conduction_bottom_at": "near k = (0.12, 0.04, 0.04)", "valence_spin_splitting_meV": 0, "valence_spin_splitting_coefficient_α_eV_Å": 0, "conduction_spin_splitting_meV": 0, "conduction_spin_splitting_coefficient_α_eV_Å": 0}, "ground_state": {"method": "r²SCAN+rVV10", "program": "dft", "energy_above_hull_meV_per_atom": 115, "magnetic_order": "none"}, "notes_on_the_results": {"notes": ["Without the coupling, neither edge is a threefold level that lies clear of the other bands, so no split-off energy is given.", "The remaining notes are on the crystal's structure and ground state.", "In r²SCAN+rVV10, a gap as narrow as this crystal's is often half the real one, or less."]}, "run_times": {"this_property": ["r²SCAN single point (16 atoms, 20 k-points): 13 s on 4 vCPUs (Intel Xeon).", "r²SCAN single point (16 atoms, 160 k-points): 12 s on 16 vCPUs (Intel Xeon).", "r²SCAN single point with band energies, 3 runs (16 atoms, 81 k-points): from 13 s (bands at 33 k-points) to 14 s (bands at 74 k-points) on 16 vCPUs (Intel Xeon), summing to 40 s.", "r²SCAN+SOC single point with band energies (16 atoms, 40 k-points, with a search for the band edges over many further k-points): 24 s on 16 vCPUs (Intel Xeon).", "Together these used 21 vCPU-minutes."]}}